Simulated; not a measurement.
{"formula": "Pb2Sb2Te5", "space_group": "P-3m1", "property": "band gap", "method": {"name": "HSE06, without phonons or spin–orbit coupling, but for the values that name the coupling", "program": "our DFT code", "known_error": "In our tests on 56 compounds of Tl, Pb or Bi, HSE06 without spin–orbit coupling missed the measured gap by 0.5 eV on average, and was usually too wide."}, "notes": ["The change that spin–orbit coupling makes to the gap is from HSE06 made self-consistent with it.", "The gap with the coupling is the one to compare with measurement.", "In our tests on 16 gaps under 4 eV, HSE06 with the coupling was 0.2 eV narrower than measured on average, and it can be 1 eV narrower in an ionic crystal."], "caution": "Some of these results are doubtful; see the notes after them.", "structure": {"cell": {"a": 4.412, "c": 17.816}, "sites": [["Pb", "2d", "1/3", "2/3", 0.1106], ["Sb", "2c", 0, 0, 0.3288], ["Te", "1a", 0, 0, 0], ["Te", "2d", "1/3", "2/3", 0.4193], ["Te", "2d", "1/3", "2/3", 0.7796]], "relaxed_in": "r²SCAN+rVV10", "starting_structure": "a calculated one, made by putting other elements into a structure from the Materials Project or the Crystallography Open Database and relaxing it with the learned potential PET-OMat"}, "values": {"band_gap_eV": 0.69, "gap_type": "direct", "valence_top_at": "Γ", "conduction_bottom_at": "Γ", "least_direct_gap_eV": 0.69, "band_gap_with_spin_orbit_eV": 0.13, "least_direct_gap_with_spin_orbit_eV": 0.13}, "ground_state": {"method": "r²SCAN+rVV10", "program": "our DFT code", "energy_above_hull_meV_per_atom": 10, "band_gap_eV": 0.54, "band_gap_with_spin_orbit_eV": 0.0, "magnetic_order": "none"}, "repeats": [{"of": "relaxation and ground state", "report": ["VASP relaxed Pb₂Sb₂Te₅ again in r²SCAN+rVV10, from our DFT code's structure but with its own starting spins, with VASP's own PAW files and energies of the elements. Our DFT code's values are in brackets.", "It has space group P-3m1, with a = 4.417 Å (4.412 Å), c = 17.879 Å (17.816 Å), and no atom shifted by more than 0.014 Å within the cell.", "Formation energy: −0.279 eV per atom (−0.279).", "Volume: 33.56 Å³ per atom (33.37).", "Gap in HSE06: 0.71 eV (0.69).", "Gap in r²SCAN+rVV10: 0.56 eV (0.54).", "For the gap, VASP ran HSE06 on a coarse k-mesh. Its gap is corrected by the change in our DFT code's from that mesh to the ground state's, which is −0.01 eV."], "run_times": {"this_calculation": ["The learned potential PET-OMat, finite-difference Hessian to precondition DFT's relaxation, 2 runs (9 atoms): 10 s each on 4 vCPUs (AMD EPYC).", "Our DFT code, HSE06 single point with band energies (9 atoms, 16 k-points, bands at 1 k-point): 21 s on 16 vCPUs (Intel Xeon)."]}}], "notes_on_the_results": {"notes": ["In so narrow a gap the coupling may have inverted the bands, which this calculation doesn't check."]}, "run_times": {"this_property": ["Our DFT code, HSE06 single point with band energies, 2 runs (9 atoms): 30 s (36 k-points, bands at 6 k-points) and 39 s (72 k-points, bands at 4 k-points) on 16 vCPUs (AMD EPYC).", "Our DFT code, HSE06+SOC single point (9 atoms, 36 k-points): 96 s on 16 vCPUs (AMD EPYC).", "Our DFT code, HSE06+SOC single point with band energies, 4 runs (9 atoms, 36 k-points): from 81 s (bands at 3 k-points) to 97 s (bands at 7 k-points) on 32 vCPUs (AMD EPYC), summing to 6.0 min.", "Together these used 3.9 vCPU-hours."]}}